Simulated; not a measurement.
{"formula": "La3Ir2Pd2Ge4", "space_group": "Immm", "property": "Bader charges", "method": {"name": "r²SCAN, with Bader's analysis of the density", "program": "our DFT code", "known_error": "In our tests on over 100 crystals, our DFT code's and VASP's mean charges of an element differed by 0.01 e in the median, and by about 0.3 e at most, in perchlorates, where our DFT code's match a calculation with all the electrons."}, "notes": ["Sites are numbered by element in the order of the structure's list, and are given only where an element's atoms differ by 0.05 e or more.", "A Bader charge is not an oxidation state: in a salt it's usually smaller, and in an alloy it also counts how the atoms share the space.", "Our own script averages the atoms' charges, and gives any maximum of the density on a bond between two like atoms of a non-metal or metalloid to those atoms.", "Electrons between the atoms, as in an electride, count as an atom's unless the density has a maximum there.", "The values leave out spin–orbit coupling."], "structure": {"cell": {"a": 4.172, "b": 4.32, "c": 25.471}, "sites": [["La", "2a", 0, 0, 0], ["La", "4j", 0.5, 0, 0.3521], ["Ir", "4i", 0, 0, 0.25], ["Pd", "4j", 0.5, 0, 0.0995], ["Ge", "4i", 0, 0, 0.4507], ["Ge", "4j", 0.5, 0, 0.1982]], "relaxed_in": "r²SCAN", "starting_structure": "a calculated one from the Open Quantum Materials Database"}, "values": {"mean_charges_e": {"La": 1.6, "Ir": -0.89, "Pd": -0.94, "Ge": -0.29}, "charges_of_unlike_sites_e": {"Ge1": -0.72, "Ge2": 0.15}, "mean_basin_volumes_Å3": {"La": 21.5, "Ir": 20.9, "Pd": 23.4, "Ge": 19.1}}, "ground_state": {"method": "r²SCAN", "program": "our DFT code", "energy_above_hull_meV_per_atom": 0, "magnetic_order": "none"}, "run_times": {"this_property": ["Our DFT code, r²SCAN single point with Bader charges (11 atoms, 400 k-points): 70 s on 4 vCPUs (AMD EPYC)."]}}